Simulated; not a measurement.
{"formula": "Sr4GeBr4", "space_group": "C2/m", "property": "band gap", "method": {"name": "HSE06, without phonons or spin–orbit coupling, but for the values that name the coupling", "program": "dft", "known_error": "In our tests on 27 semiconductors to which it gave under 1 eV, HSE06 missed the measured gap by 0.2 eV on average."}, "notes": ["Coordinates of k are in the reciprocal axes of the conventional cell."], "values": {"band_gap_eV": 0.91, "gap_type": "indirect", "valence_top_at": "Γ", "conduction_bottom_at": "zone-boundary point k = (1, 0, 0)", "least_direct_gap_eV": 0.94, "least_direct_gap_at": "Γ", "band_gap_with_spin_orbit_eV": 0.9}, "structure": {"cell": {"a": 15.005, "b": 4.543, "c": 10.69, "beta": 118.62}, "sites": [["Sr", "4i", 0.1876, 0, 0.2833], ["Sr", "4i", 0.4159, 0, 0.1043], ["Ge", "2a", 0, 0, 0], ["Br", "4i", 0.2012, 0, 0.8008], ["Br", "4i", 0.3835, 0, 0.5836]], "relaxed_in": "r²SCAN+rVV10", "starting_structure": "a calculated one from the Alexandria database"}, "ground_state": {"method": "r²SCAN+rVV10", "program": "dft", "energy_above_hull_meV_per_atom": 6, "band_gap_eV": 0.57, "magnetic_order": "none"}, "notes_on_the_results": {"notes": ["The gap with spin–orbit coupling is HSE06's, less the 0.01 eV that the coupling takes from the gap in r²SCAN on this structure."]}, "run_times": {"this_property": ["HSE06 single point with band energies (9 atoms, 54 k-points, bands at 5 k-points): 22 s on 16 vCPUs (AMD EPYC).", "r²SCAN single point, 2 runs (9 atoms): 8 s (30 k-points) and 18 s (120 k-points) on 4 vCPUs.", "r²SCAN single point with band energies (9 atoms, 81 k-points, bands at 132 k-points): 6 s on 16 vCPUs (AMD EPYC).", "r²SCAN single point with band energies (9 atoms, 81 k-points, bands at 10 k-points): 14 s on 4 vCPUs (Intel Xeon).", "r²SCAN+SOC single point with band energies (9 atoms, 48 k-points, with a search for the band edges over many further k-points): 15 s on 16 vCPUs (AMD EPYC).", "Together these used 14 vCPU-minutes.", "Of these, the runs added for a study of the band edges with spin–orbit coupling (methods run: r²SCAN, r²SCAN+SOC) used 8.3 vCPU-minutes.", "A calculation may also rest on runs that weren't added for it."]}}